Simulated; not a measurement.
{"formula": "MoCrIr2", "space_group": "I4/mmm", "property": "altermagnetism and spin splitting", "method": {"name": "r²SCAN", "program": "dft", "known_error": "Its classing of a given order agreed with a second analysis for all 137 antiferromagnets in our tests, so it is as sure as the calculated order and structure."}, "notes": ["The values leave out spin–orbit coupling.", "The remaining notes are on the crystal's structure and ground state.", "r²SCAN puts the magnetic metals Cr, Fe and Co too low in energy beside many of their compounds, so one that has been made can seem unstable, most of all where that element is among its competing phases.", "r²SCAN can give a metal moments that are too large, or that the real one lacks, and can choose the wrong order."], "structure": {"cell": {"a": 3.861, "c": 7.591}, "sites": [["Mo", "2a", 0, 0, 0], ["Cr", "2b", 0, 0, 0.5], ["Ir", "4d", 0, 0.5, 0.25]], "relaxed_in": "r²SCAN", "starting_structure": "a calculated one from the Alexandria database"}, "values": {"is_altermagnet": false, "largest_spin_moment_within_a_sphere_μB": 2.3}, "ground_state": {"method": "r²SCAN", "program": "dft", "energy_above_hull_meV_per_atom": 60, "magnetic_order": "antiferromagnetic"}, "notes_on_the_results": {"notes": ["In the calculated order, spins are parallel out to 3.86 Å, and opposed in all of the Cr–Cr pairs at 4.68 Å and in none at 5.46 Å. The real crystal's pattern can be another.", "It isn't an altermagnet, since a translation takes one spin's atoms to the other's, which makes the two spins' bands the same at every k-point. None of the orders that were searched is one."]}}